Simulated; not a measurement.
{"material": "amorphous Sn₅₆Si₃₀In₁₄ oxide", "nominal_atomic_percent": {"In": 4.78, "O": 65.87, "Si": 10.24, "Sn": 19.11}, "how_its_cells_were_made": "The learned potential PET-MAD-S 1.6 cooled 6 melts of about 99 atoms (starting temperature 3400 to 4100 K) at 75 to 90 K/ps, with its pressure corrected to DFT's, to 45% of their starting temperature, and then to 300 K in a few ps. VASP, in r²SCAN+rVV10 without spin, then relaxed each glass's atoms and volume at 0 K. Springs kept the hot anions from pairing. So fast a quench leaves more disorder than a real glass has, and the composition may really crystallise or unmix.", "cell": "Number 4 of 6. One cell's values scatter about the glass's.", "atoms_in_the_cell": {"In": 4, "O": 64, "Si": 10, "Sn": 19}, "structure": {"method": "A learned potential's quench, last relaxed in r²SCAN+rVV10 by our DFT code.", "cubic_cell_side_angstrom": 10.777, "positions_angstrom": {"In": [[3.17, 4.38, 5.38], [9.99, 1.46, 4.97], [5.86, 1.0, 10.14], [2.95, 1.17, 6.33]], "O": [[4.1, 0.2, 0.16], [2.38, 10.12, 5.01], [10.38, 10.18, 8.0], [3.88, 3.01, 2.03], [1.76, 7.17, 1.14], [2.02, 6.18, 6.15], [3.95, 8.13, 0.02], [10.06, 0.07, 0.19], [3.28, 6.1, 9.05], [7.9, 1.33, 4.6], [7.34, 10.26, 10.34], [8.1, 2.91, 9.17], [5.37, 7.5, 8.18], [1.57, 3.44, 4.59], [10.58, 5.29, 5.04], [7.49, 10.1, 7.02], [4.02, 5.34, 3.82], [7.78, 3.49, 2.83], [6.15, 9.56, 4.12], [5.28, 10.16, 8.77], [8.55, 0.99, 2.13], [4.85, 0.28, 5.99], [10.19, 10.17, 5.03], [6.94, 7.37, 10.17], [7.86, 4.97, 0.09], [9.38, 8.38, 10.7], [2.81, 8.78, 7.73], [8.85, 6.43, 2.51], [4.01, 2.5, 4.73], [1.82, 9.84, 10.55], [4.15, 7.77, 5.13], [9.35, 5.31, 8.42], [2.32, 4.65, 0.67], [2.65, 0.72, 8.45], [1.57, 1.85, 0.46], [0.12, 1.89, 8.92], [10.21, 2.84, 3.47], [4.2, 7.56, 2.52], [9.85, 3.23, 0.57], [6.39, 2.72, 0.33], [1.08, 4.21, 9.11], [3.92, 3.08, 10.14], [8.49, 8.03, 8.12], [6.45, 3.08, 6.05], [0.92, 7.46, 4.01], [4.58, 5.33, 6.65], [9.13, 1.52, 6.94], [0.59, 7.45, 9.19], [3.23, 3.07, 7.36], [0.92, 0.61, 2.73], [8.32, 8.19, 4.79], [10.38, 8.99, 2.28], [5.98, 1.68, 2.96], [7.45, 8.68, 2.19], [6.06, 4.66, 9.09], [10.64, 7.69, 6.41], [10.34, 5.9, 0.28], [5.83, 1.82, 8.21], [0.29, 4.96, 2.54], [2.51, 9.31, 2.27], [3.79, 0.59, 3.03], [0.82, 1.35, 6.43], [4.89, 5.23, 0.72], [6.29, 6.89, 3.82]], "Si": [[3.13, 8.02, 1.44], [3.79, 4.02, 0.74], [10.51, 1.0, 7.61], [7.12, 8.29, 3.73], [4.68, 6.76, 3.86], [0.34, 4.17, 3.95], [7.06, 3.75, 10.09], [4.45, 2.09, 3.24], [7.54, 1.94, 3.12], [0.61, 6.66, 5.48]], "Sn": [[8.56, 9.82, 1.13], [2.24, 2.51, 9.26], [3.43, 9.78, 9.31], [1.53, 5.95, 10.15], [3.62, 7.07, 7.16], [9.91, 3.65, 9.29], [6.81, 8.95, 8.75], [0.12, 9.29, 9.74], [5.26, 3.65, 7.52], [10.51, 1.6, 1.43], [6.78, 1.16, 6.45], [4.29, 9.8, 4.53], [0.87, 9.56, 3.77], [10.71, 6.99, 2.15], [9.14, 8.96, 6.39], [5.13, 6.45, 9.95], [8.96, 4.64, 1.77], [8.87, 6.68, 9.72], [2.58, 0.38, 1.4]]}}, "density": {"method": "The volume that VASP's r²SCAN+rVV10 gave after the learned potential's quench.", "known_error": "It was 4% from the measured density (root mean square) in 45 oxide glasses and dense films.", "g_per_cm3": 5.33}, "thermal_conductivity": {"method": "Calculated by the harmonic theory of Allen and Feldman, in r²SCAN+rVV10 without spin, by our plane-wave PAW DFT code. That relaxed the cell's atoms again at its volume, to 0.003 eV/Å, and found its force constants by perturbation theory, at 500 eV and Γ. They were interpolated to 4×4×4 wavevectors, with the long-ranged forces of the Born charges. A mode's diffusivity sums its couplings to the others by the heat flux, and we gave that sum's delta function a Gaussian's standard deviation of 1.3 meV, which is four spacings of the lower half of the modes. The modes have Bose–Einstein statistics, and the structure is frozen at every temperature. Anharmonicity, the long free paths of sound waves, any electrons' heat and a film's interfaces are left out.", "known_error": "It usually reads low, and it failed its check on films. For about 55 bulk oxide glasses at room temperature, it gave a median 0.8 of the measured value, and 0.65 to 1.1 for eight in ten. About a quarter of those were measured as diffusivities, which we multiplied by our own heat capacities. For 19 oxide and nitride films the median was 0.8 too, but that range was 0.5 to 1.6, and it predicted the changes between one laboratory's films no better than assuming none. In–Zn and In–Ga–Zn oxides read 0.45 to 0.75, and no oxide of Hf or Zr could be checked. Other temperatures are nearly unchecked, and the cold values can be much lower still, as Si₃N₄'s was at 100 K.", "at_300_k_w_per_m_k": 0.642, "along_x_y_and_z_at_300_k_w_per_m_k": [0.666, 0.669, 0.589], "by_temperature_w_per_m_k": {"100 K": 0.363, "150 K": 0.475, "200 K": 0.551, "250 K": 0.604, "300 K": 0.642, "400 K": 0.69, "500 K": 0.717, "600 K": 0.734}}, "dielectric_response": {"method": "Perturbation theory in r²SCAN+rVV10 by our DFT code, on a shifted 2×2×2 mesh, with the ions' part from the harmonic modes at Γ. One soft mode can dominate that part in a cell.", "known_error": "These weren't themselves checked against measurements. In 356 oxide cells both constants were a median 2% above those of a method in VASP, whose static constant erred by about 25% against measured oxides. That one was 1.6 to 1.8 times too high for five of nine films with much La or Zr, and only 0.4 to 0.6 of the four highest measured constants, those of Nb₂O₅, SrTa₂O₆, LaLuO₃ and a bismuth borate.", "electronic_dielectric_constant": 3.56, "static_dielectric_constant": 11.4, "mean_born_charges_e": {"In": 3.27, "O": -1.93, "Si": 3.42, "Sn": 4.0}}, "run_times": ["r²SCAN+rVV10 relaxation, perturbation theory with a field and Allen–Feldman sums in our DFT code (97 atoms): 617 s on 16 vCPUs (AMD EPYC)."]}